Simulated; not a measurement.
{"film": "amorphous In–Zn oxide (In:Zn = 5:1)", "defect": "none", "method": "Plane-wave PAW DFT in VASP 6.6.1, with the potentials In_d, Ga_d_GW, Zn, O and H, at 450 eV, in a periodic amorphous cell of about 72 metal atoms, made self-consistent at the one k-point (¼, ¼, ¼). Each run begins with a rough one in PBEsol, which in a charged cell gives a BRMIX warning, as it starts from neutral atoms. Every run is a single point at a structure that r²SCAN relaxed in our DFT code, in a cell that a learned potential had quenched. r²SCAN and LAK are meta-GGAs, and HSE06 is a screened hybrid. A shift is a core electron's binding energy, as XPS sees it, less its element's mean in the perfect cell. An initial-state shift has no hole, and is that of the depth of r²SCAN's 1s level, for the metals too. A shift with the hole comes from the cost in total energy of taking an electron from one atom's O 1s, In 3d, Ga 2p or Zn 2p shell and out of the cell, while the valence electrons relax, without spin, and the atoms and the other core electrons are held. That cost less the 1s level's depth is set against its mean over eight O, or two atoms of that metal, drawn at random from the perfect cell, and the difference is added to the initial-state shift. So a cell's drawn atoms of one element have the same mean shift in every method, and the methods' agreement on the metals is partly by construction. The crystals were relaxed in r²SCAN in VASP, and then run likewise. In, Ga and Zn count as bonded to O within 2.65, 2.35 and 2.5 Å, and to H within 2.45, 2.2 and 2.25, and H to O within 1.3.", "film's_making": "The film is modelled by 7 cubic, periodic and stoichiometric cells of 174 atoms, with no surface and no hydrogen of their own. A learned potential cooled each from a melt, at 30 K/ps from 1,900 to 700 K, at no pressure. Most compositions were cooled more slowly, but those like this one then tend to crystallise. 1 more of this film's cells was dropped for beginning to crystallise. r²SCAN relaxed the cells to zero pressure, though a cube keeps a shear stress of about 1 GPa, and aged them: it put a vacancy (neutral, and +2) or a proton at each O, or a hydride beside each metal atom, relaxed, undid that and relaxed again, and kept any form that was over 0.04 eV lower with no O–O or metal–metal bond. A wider search can still find lower ones. A sputtered or ALD film isn't made so, and its structure may differ.", "known_errors": "An initial-state shift can have the wrong sign beside a defect: in our first 450 or so defects, r²SCAN's hole added 0.4 to 1.0 eV at a hydroxyl, and took 0.3 to 1.0 eV from a metal with trapped electrons, 0.2 ± 0.1 from a hydride's metal and 0.1 ± 0.2 from an O beside a vacancy. Beside a charged defect that was alone, with no free carriers, the shifts would be roughly 0.2 eV higher for each positive charge and lower for each negative one, which can be 100% of them, and that isn't added. The few drawn atoms leave the zero of the shifts with a hole unsure by about 0.04 eV, or 8% of a shift of 0.5 eV. In five defects' cells, a cutoff of 600 eV or four k-points moved r²SCAN's shifts by at most 0.01 eV, or 2% of their mean size. Between gases, such shifts were within about 5% of those of PySCF with all electrons, though each metal had only two or three gases. No larger cell was tried, and no second code has repeated a film.", "lab_check": "Against hydroxyls' measured O 1s shifts in eight crystalline hydroxides and oxyhydroxides, r²SCAN's were 14% (0.16 eV) off on average, mostly too small, which passes our bar of 25%. LAK's and HSE06's were 12% off. In amorphous InGaZnO₄, ZnGa₂O₄ and ZnAl₂O₄, seven separations of O 1s from a metal's line, less the same in that metal's own oxide, were 92% (0.23 eV) off in r²SCAN, which misses that bar, though the sources themselves scatter by 0.1 to 0.3 eV. The shifts of metal–metal bonds in GaSe and InSe had the right sign and were 33% too small, but are too few for a test. No shift at a vacancy or a hydride was checked.", "series": "XPS shifts: perfect cells of amorphous In–Zn oxide (In:Zn = 5:1)", "cell": {"name": "cell 4", "atoms": "In60 Zn12 O102", "side_Å": 13.25, "film's_density_g/cm³": 6.63}, "atoms": [{"line": "In 3d of atom 30", "neighbours": "O at 2.12, 2.13, 2.14, 2.15, 2.18 and 2.29 Å; nearest metal Zn at 3.09 Å", "initial-state_shift_in_r²SCAN_eV": -0.5, "shift_with_the_hole_eV": {"r²SCAN": -0.43, "LAK": -0.45, "HSE06": -0.43}}, {"line": "In 3d of atom 50", "neighbours": "O at 2.12, 2.15, 2.19, 2.21, 2.32 and 2.37 Å; nearest metal Zn at 2.99 Å", "initial-state_shift_in_r²SCAN_eV": 0.16, "shift_with_the_hole_eV": {"r²SCAN": 0.08, "LAK": 0.11, "HSE06": 0.08}}, {"line": "Zn 2p of atom 61", "neighbours": "O at 1.91, 1.93, 1.93 and 2.04 Å; nearest metal In at 2.76 Å", "initial-state_shift_in_r²SCAN_eV": 0.04, "shift_with_the_hole_eV": {"r²SCAN": -0.01, "LAK": -0.04, "HSE06": -0.02}}, {"line": "Zn 2p of atom 71", "neighbours": "O at 2.01, 2.02, 2.03, 2.11 and 2.35 Å; nearest metal In at 2.84 Å", "initial-state_shift_in_r²SCAN_eV": 0.24, "shift_with_the_hole_eV": {"r²SCAN": 0.29, "LAK": 0.32, "HSE06": 0.3}}, {"line": "O 1s of atom 81", "neighbours_(and_how_many_O_each_metal_has)": "In at 2.12 Å (6 O), In at 2.19 Å (5 O), In at 2.27 Å (6 O)", "initial-state_shift_in_r²SCAN_eV": -0.65, "shift_with_the_hole_eV": {"r²SCAN": -0.78, "LAK": -0.77, "HSE06": -0.82}}, {"line": "O 1s of atom 83", "neighbours_(and_how_many_O_each_metal_has)": "In at 2.10 Å (5 O), In at 2.17 Å (6 O), In at 2.24 Å (6 O), In at 2.26 Å (6 O)", "initial-state_shift_in_r²SCAN_eV": 0.0, "shift_with_the_hole_eV": {"r²SCAN": 0.02, "LAK": 0.0, "HSE06": 0.02}}, {"line": "O 1s of atom 85", "neighbours_(and_how_many_O_each_metal_has)": "In at 2.07 Å (5 O), In at 2.10 Å (5 O), In at 2.12 Å (6 O), Zn at 2.19 Å (4 O)", "initial-state_shift_in_r²SCAN_eV": 0.26, "shift_with_the_hole_eV": {"r²SCAN": 0.41, "LAK": 0.4, "HSE06": 0.44}}, {"line": "O 1s of atom 87", "neighbours_(and_how_many_O_each_metal_has)": "In at 2.10 Å (5 O), In at 2.12 Å (5 O), In at 2.18 Å (6 O), In at 2.54 Å (6 O)", "initial-state_shift_in_r²SCAN_eV": -0.22, "shift_with_the_hole_eV": {"r²SCAN": -0.24, "LAK": -0.25, "HSE06": -0.26}}, {"line": "O 1s of atom 100", "neighbours_(and_how_many_O_each_metal_has)": "In at 2.16 Å (5 O), In at 2.21 Å (6 O), In at 2.27 Å (6 O), In at 2.29 Å (6 O)", "initial-state_shift_in_r²SCAN_eV": 0.1, "shift_with_the_hole_eV": {"r²SCAN": 0.04, "LAK": 0.04, "HSE06": 0.03}}, {"line": "O 1s of atom 104", "neighbours_(and_how_many_O_each_metal_has)": "Zn at 2.02 Å (5 O), In at 2.14 Å (6 O), In at 2.24 Å (5 O), In at 2.29 Å (5 O)", "initial-state_shift_in_r²SCAN_eV": 0.46, "shift_with_the_hole_eV": {"r²SCAN": 0.36, "LAK": 0.38, "HSE06": 0.38}}, {"line": "O 1s of atom 116", "neighbours_(and_how_many_O_each_metal_has)": "In at 2.05 Å (5 O), In at 2.08 Å (5 O), In at 2.09 Å (5 O)", "initial-state_shift_in_r²SCAN_eV": 0.06, "shift_with_the_hole_eV": {"r²SCAN": 0.24, "LAK": 0.26, "HSE06": 0.26}}, {"line": "O 1s of atom 153", "neighbours_(and_how_many_O_each_metal_has)": "Zn at 2.03 Å (4 O), In at 2.15 Å (6 O), In at 2.15 Å (6 O), In at 2.39 Å (6 O)", "initial-state_shift_in_r²SCAN_eV": -0.15, "shift_with_the_hole_eV": {"r²SCAN": -0.19, "LAK": -0.2, "HSE06": -0.2}}], "initial-state_shifts_of_all_its_atoms_in_r²SCAN_eV": {"In": {"atoms": 60, "standard_deviation": 0.28, "least": -0.55, "most": 0.64, "mean_by_neighbours,_where_three_or_more_have_them": {"the 3 with 4 O": 0.39, "the 22 with 5 O": 0.08, "the 35 with 6 O": -0.09}}, "Zn": {"atoms": 12, "standard_deviation": 0.33, "least": -0.45, "most": 0.53, "mean_by_neighbours,_where_three_or_more_have_them": {"the 8 with 4 O": -0.02, "the 4 with 5 O": 0.05}}, "O": {"atoms": 102, "standard_deviation": 0.32, "least": -0.75, "most": 0.88, "mean_by_neighbours,_where_three_or_more_have_them": {"the 8 with In2Zn": -0.23, "the 9 with In2Zn2": -0.14, "the 18 with In3": -0.2, "the 25 with In3Zn": 0.06, "the 40 with In4": 0.12}}}, "mean_binding_energy_of_O_1s_less_a_metal_line's,_less_the_same_in_its_crystalline_oxide_eV": {"In 3d, against In₂O₃": {"r²SCAN": -0.19, "LAK": -0.2, "HSE06": -0.19}, "Zn 2p, against ZnO": {"r²SCAN": -0.54, "LAK": -0.53, "HSE06": -0.48}}, "mean_seconds_for_one_hole_on_16_vCPUs,_with_the_last_two_starting_from_r²SCAN's_orbitals": {"the start in PBEsol": 237, "r²SCAN": 358, "LAK": 540, "HSE06": 2353}, "run_times": ["r²SCAN ground state, with core levels and field gradients, in VASP (174 atoms): 573 s on 16 vCPUs (Intel Xeon).", "single points with a core hole in r²SCAN, then LAK, then HSE06, in VASP, 12 runs (174 atoms): 2,421 to 4,917 s each on 16 vCPUs (AMD EPYC, Intel Xeon).", "LAK ground state, with core levels and field gradients, in VASP (174 atoms): 756 s on 16 vCPUs (Intel Xeon).", "HSE06 ground state, with core levels and field gradients, in VASP (174 atoms): 2,139 s on 16 vCPUs (AMD EPYC)."]}